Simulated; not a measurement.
{"molecule": "[LiCl]2", "what": "The cross section and rate for the ionisation of lithium chloride dimer by electrons, with its polarisability, in the gas", "formula": "Cl2Li2", "about": "Each species is calculated as one molecule in vacuum, in its lowest form found. Molecules are chosen to fill series, and some have never been made.", "series": ["The ions of the dimer of LiX, in the gas"], "method": {"structure": "The lowest form found of the neutral, a singlet, from starts that the learned potential OrbMol-v2 proposed. It was relaxed in ωB97X-D3(BJ), in PySCF.", "cross_section": "The binary-encounter-Bethe (BEB) model of Kim and Rudd (Phys. Rev. A 50, 3954), a formula with no fitted constant, on the binding and kinetic energies of Hartree–Fock orbitals from PySCF 2.15.1. Those are in def2-TZVP. The level with the largest share (95%) of the orbital that ωB97X-D3(BJ)'s ion lacks is moved to ωB97M-V's vertical ionisation energy, as is any that lies above that, and the others keep Hartree–Fock's energies, which are often too deep. The rates depend strongly on those levels, so they're rougher than the peak. It's the total over all the ions that a collision gives, but leaves out excitation followed by autoionisation. Orbitals of like energies are listed together. Atoms beyond Ne have that basis uncontracted, and SBKJC core potentials, after Huo and Kim (Chem. Phys. Lett. 319, 576). Ionisation from those cores is left out.", "on_G₀W₀'s_levels": "The same sum, on ωB97X-D3(BJ)'s orbitals in that basis, with their binding energies from PySCF's G₀W₀ (density-fitted, by analytic continuation), and with no level moved. Each estimates a band of the photoelectron spectrum, without spin–orbit coupling, though beyond about 20 eV a real band often breaks up into satellites. Levels that DFT puts deeper than 40 eV only keep DFT's energies, and are marked so. A level's make-up is Löwdin's, in the free atoms' orbitals.", "dipole_and_polarisability": "ωB97M-V without its VV10 term, in PySCF, with all electrons in x2c-TZVPPall and diffuse functions. The polarisability is the electronic part alone, from the dipole in small static fields."}, "checks_against_measurements": ["On 13 measured peak cross sections of main-group molecules (etchants, CO2 and halides of Si, Ga, Ge and Sn), BEB on Hartree–Fock's levels is off by a mean of 1.54 Å² (20.6%), and it misses the limits that were set beforehand (20% in values, 50% in their differences, and 85% of those with the right sign). Its mean signed error is -9.8%, and its largest is 3.71 Å². Its differences between related molecules are 38% off, and 10 of the 11 that are clearly not zero have the right sign. On those 13, BEB on G₀W₀'s levels is off by 22.7%, and misses the limits too. On 7 more (alcohols, oxides of nitrogen and C2H2), which are too few to judge, the two are off by 12.5% and 20.6%, or 16.1% and 19.5% with a rough value for SiMe4.", "The rates, and the cross sections away from the peak, aren't checked.", "On 240 measured photoelectron bands up to 20 eV, of 50 small closed-shell molecules with no metal (matched in order), G₀W₀ is off by a mean of 0.24 eV (1.6%) and at most 1.0 eV, which passes the limit of 3% that was set beforehand. On 58 measured first bands of closed shells, many with heavy atoms, G₀W₀ is off by a mean of 0.15 eV (1.3%) and at most 0.5 eV, which passes the limit of 3% that was set beforehand. Radicals' aren't checked.", "On 16 measured polarisabilities (of hydrides, halides, three metallocenes and OsO4), ωB97M-V is off by a mean of 0.31 Å³ (3.6%), which passes the limit of 6% that was set beforehand, as do its trends. It had no case like this one, so this counts as unchecked."], "vertical_ionisation_energy_eV": {"ωB97M-V": 10.65, "PBE0-D3(BJ)": 10.25, "r²SCAN-D4": 10.05, "B2GP-PLYP-D3(BJ)": 10.57, "CCSD(T)": 10.85}, "Hartree–Fock_orbitals_[binding_eV,kinetic_eV,electrons]": [[11.3, 22.3, 2, "moved to the ionisation energy"], [11.6, 23.5, 2], [11.8, 21.5, 4], [12.0, 21.4, 2], [12.8, 21.7, 2], [27.7, 14.5, 4], [66.8, 98.0, 4]], "BEB_cross_section_Å²": {"12 eV": 0.273, "15 eV": 2.17, "20 eV": 4.85, "30 eV": 7.82, "50 eV": 9.78, "70 eV": 9.88, "100 eV": 9.26, "200 eV": 6.97, "500 eV": 3.93, "1000 eV": 2.35}, "its_peak": {"eV": 61, "Å²": 9.94}, "BEB_rate_coefficient_for_Maxwellian_electrons_m³_per_s": {"kT = 2 eV": {"value": 2.8e-16, "with_the_methods'_highest_and_lowest_ionisation_energies": [2.7e-16, 3.3e-16]}, "kT = 3 eV": {"value": 2.5e-15, "with_the_methods'_highest_and_lowest_ionisation_energies": [2.5e-15, 2.8e-15]}, "kT = 5 eV": {"value": 1.7e-14, "with_the_methods'_highest_and_lowest_ionisation_energies": [1.6e-14, 1.8e-14]}, "kT = 10 eV": {"value": 8e-14, "with_the_methods'_highest_and_lowest_ionisation_energies": [7.9e-14, 8.3e-14]}}, "on_G₀W₀'s_levels": {"G₀W₀_levels_[binding_eV,kinetic_eV,electrons,make-up]": [[10.9, 22.6, 2, "100% Cl 3p"], [11.1, 23.7, 2, "99% Cl 3p"], [11.3, 20.8, 2, "99% Cl 3p"], [11.5, 22.0, 4, "97% Cl 3p"], [12.2, 21.9, 2, "95% Cl 3p"], [23.5, 14.7, 4, "94% Cl 3s"], [57.6, 97.9, 4, "99% Li 1s", "DFT's"]], "BEB_cross_section_Å²": {"12 eV": 0.444, "15 eV": 2.53, "20 eV": 5.31, "30 eV": 8.52, "50 eV": 10.5, "70 eV": 10.6, "100 eV": 9.91, "200 eV": 7.42, "500 eV": 4.17, "1000 eV": 2.48}, "its_peak": {"eV": 60, "Å²": 10.7}, "BEB_rate_coefficient_for_Maxwellian_electrons_m³_per_s": {"kT = 2 eV": 3.4e-16, "kT = 3 eV": 2.9e-15, "kT = 5 eV": 1.8e-14, "kT = 10 eV": 8.8e-14}, "agreement": "Its first level, at 10.88 eV, is 2% above ωB97M-V's vertical ionisation energy. Its peak is 7% above that on Hartree–Fock's levels, and its rate at kT = 3 eV is 15% above theirs."}, "in_ωB97M-V": {"dipole_moment_D": 0.04, "mean_polarisability_Å³": 7.06}, "atoms_in_ωB97X-D3(BJ)_Å": "Li 0.000 0.000 0.000; Cl 0.105 -2.161 -0.295; Li 2.138 -1.373 -0.199; Cl 2.034 0.786 0.110", "run_times": ["ωB97X-D3(BJ) relaxations of a neutral species, with its vibrations, and its single points in four functionals and with spin–orbit coupling, and its ions at that structure, its Hartree–Fock orbitals and its dipole in small fields, in PySCF (4 atoms): 66 s on 4 vCPUs (AMD EPYC).", "ωB97X-D3(BJ) single points of a neutral and its cation, with the neutral's Hartree–Fock orbitals and G0W0 levels, in PySCF (4 atoms): 20 s on 4 vCPUs (AMD EPYC)."]}